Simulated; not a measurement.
{"formula": "KSrCdBr5", "space_group": "C2/c", "property": "electric field gradients and quadrupole couplings", "method": {"name": "r²SCAN+rVV10", "program": "dft", "known_error": "In our tests on 74 crystals, 83 quadrupole couplings of various elements lay typically 10% from the measured ones, and within 25% four times in five, though small ones can be far off."}, "notes": ["The gradients are for atoms at rest. Vzz is the tensor's principal value of largest size. A coupling is the size of eQVzz/h, for the isotope's tabulated quadrupole moment Q (Stone, IAEA, INDC(NDS)-0833, 2021). A site's number counts its element's sites in the structure's order.", "The remaining notes are on the crystal's structure and ground state.", "The gap of a halide in r²SCAN+rVV10 is typically 25 to 35% too narrow, by our tests."], "caution": "Some of these results are doubtful; see the notes after them.", "values": {"sites": {"K": {"Vzz_1e21_V_per_m2": 1.82, "asymmetry": 0.16, "isotope": "39K", "quadrupole_coupling_size_MHz": 2.65, "highest_NQR_line_MHz": 1.33}, "Sr": {"Vzz_1e21_V_per_m2": -5.04, "asymmetry": 0.23, "isotope": "87Sr", "quadrupole_coupling_size_MHz": 37.1, "highest_NQR_line_MHz": 6.16}, "Cd": {"Vzz_1e21_V_per_m2": 2.96, "asymmetry": 0.96}, "Br1": {"Vzz_1e21_V_per_m2": -5.33, "asymmetry": 0.46, "Vzz_axis": "at 81° to its shortest bond (to Sr)", "isotope": "79Br", "quadrupole_coupling_size_MHz": 39.8, "highest_NQR_line_MHz": 20.6}, "Br2": {"Vzz_1e21_V_per_m2": 21.1, "asymmetry": 0.19, "Vzz_axis": "towards a neighbouring Cd", "isotope": "79Br", "quadrupole_coupling_size_MHz": 158, "highest_NQR_line_MHz": 79.4}, "Br3": {"Vzz_1e21_V_per_m2": 19.7, "asymmetry": 0.09, "Vzz_axis": "towards a neighbouring Cd", "isotope": "79Br", "quadrupole_coupling_size_MHz": 147, "highest_NQR_line_MHz": 73.8}}}, "structure": {"cell": {"a": 9.532, "b": 12.845, "c": 10.424, "beta": 112.5}, "sites": [["K", "4e", 0, 0.3546, 0.25], ["Sr", "4a", 0, 0, 0], ["Cd", "4e", 0, 0.6803, 0.25], ["Br", "4e", 0, 0.1048, 0.25], ["Br", "8f", 0.1399, 0.2082, 0.6283], ["Br", "8f", 0.1709, 0.4398, 0.9534]], "relaxed_in": "r²SCAN+rVV10", "starting_structure": "a calculated one from the Alexandria database"}, "ground_state": {"method": "r²SCAN+rVV10", "program": "dft", "energy_above_hull_meV_per_atom": 81, "magnetic_order": "none"}, "notes_on_the_results": {"notes": ["By Löwdin's projections, Br1's p orbital along the axis of Vzz holds 1.87 electrons, and the two across it 1.83 each on average; Br2's p orbital along the axis of Vzz holds 1.78 electrons, and the two across it 1.91 each on average; Br3's p orbital along the axis of Vzz holds 1.78 electrons, and the two across it 1.91 each on average. These counts move charge from anions to cations, so they compare only between sites with like neighbours, and to about 0.03 electron. In our tests an imbalance of under 0.2 electron followed the gradient poorly.", "Where the asymmetry is near 1, Vzz's sign and axis say little."]}, "run_times": {"this_property": ["r²SCAN+rVV10 single point with electric field gradients (16 atoms, 84 k-points): 18 s on 16 vCPUs (Intel Xeon).", "r²SCAN+rVV10 single point (16 atoms, 84 k-points): 9 s on 16 vCPUs (AMD EPYC).", "Together these used 7.2 vCPU-minutes."]}}